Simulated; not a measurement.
{"formula": "Sc2PdIn", "space_group": "P4/mmm", "property": "orbital make-up of the electronic states", "method": {"name": "r²SCAN, with Löwdin's projections of the states", "program": "our DFT code", "known_error": "In our tests on 61 crystals, our DFT code and VASP agreed within 0.05 eV on a centre and 1 point on a share nine times in ten, but another choice of orbitals often changes a share by 10 to 60% of itself, and typically moves a centre by 0.1 eV, or by 0.3 for an early metal's d and 0.7 for a metal's p."}, "notes": ["Our DFT code projects the states on free atoms' orbitals, made orthogonal by Löwdin's method, and our own script averages over energy, so counts and shares are approximate.", "A shell's centre is the mean energy of the middle 80% of its filled states, over all its element's atoms, and its marks are the means around their 10% and 90% points. Its count includes its share of the bonds, so a formally empty shell has one too.", "Energies are from the Fermi level, and states are counted down to −12 eV, or −17 for Sc 3d, In 5s and In 5p. A shell may have gaps between its marks, so its centre is a mean and needn't be a level. Weight in a distant band can pull a mark far out, and the centre too.", "Densities of states are of both spins, and are converged to about 5%, except beside narrow peaks and in dips. Those at the Fermi level are averaged over about 0.1 eV, so beside a steep edge they take in its tail.", "The rest of the states lies in shells that aren't named, such as most elements' outer s, or in no orbital, as between the atoms. Most metals' empty p shells aren't projected on, so their neighbours' counts and shares take in part of that weight.", "The d shell of Sc is wide enough to take in part of the neighbours' states, so its weight in the filled states and at the Fermi level can be too high.", "These states are calculated without spin–orbit coupling, which would split In 5p."], "caution": "The crystal's structure or ground state is in some doubt; see the notes after the results.", "values": {"filled_shells": {"Sc 3d": {"electrons_per_atom": 1.8, "centre_eV": -1.95, "lower_mark_eV": -4.6, "upper_mark_eV": -0.3}, "Pd 4d": {"electrons_per_atom": 9.3, "centre_eV": -3.27, "lower_mark_eV": -3.9, "upper_mark_eV": -2.3}, "In 5s": {"electrons_per_atom": 1.2, "centre_eV": -6.14, "lower_mark_eV": -7.7, "upper_mark_eV": -2.4}, "In 5p": {"electrons_per_atom": 2.7, "centre_eV": -2.48, "lower_mark_eV": -5.0, "upper_mark_eV": -0.6}}, "states_at_the_fermi_level_per_eV_per_atom": 0.57, "mean_states_per_eV_per_atom_in_ranges_from_the_fermi_level": {"−1.5 to 0 eV": 0.56, "−0.3 to 0 eV": 0.57, "0 to 0.3 eV": 0.6, "0 to 1.5 eV": 1.07}, "shares_at_the_fermi_level_percent": {"Sc 3d": 60, "In 5p": 14, "Pd 4d": 9, "In 5s": 2, "the rest": 15}, "states_at_the_fermi_level_per_eV_per_atom_of_its_element": {"Sc 3d": 0.69, "Pd 4d": 0.22, "In 5s": 0.034, "In 5p": 0.32}}, "structure": {"cell": {"a": 4.778, "c": 3.522}, "sites": [["Sc", "2e", 0, 0.5, 0.5], ["Pd", "1a", 0, 0, 0], ["In", "1c", 0.5, 0.5, 0]], "relaxed_in": "r²SCAN", "starting_structure": "a calculated one from the Alexandria database"}, "ground_state": {"method": "r²SCAN", "program": "our DFT code", "energy_above_hull_meV_per_atom": 87, "magnetic_order": "none"}, "notes_on_the_results": {"notes": ["Within 1.5 eV of the Fermi level the density of states, per eV and atom and averaged over about 0.1 eV, is highest (1.46) at +1.15 eV. Within 1.5 eV of the Fermi level it is lowest (0.52) at −1.40 eV.", "The remaining notes are on the crystal's structure and ground state.", "Another structure of this formula, one from Alexandria in space group P4/mmm too but with its atoms arranged differently, lies 57 meV per atom below the crystal."]}, "run_times": {"this_property": ["Our DFT code, r²SCAN single point with density of states (4 atoms, 640 k-points, 3,724-point k-mesh for the density of states): 19 s on 4 vCPUs (Intel Xeon)."]}}